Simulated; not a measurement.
{"formula": "NaFeO2", "space_group": "Pna2_1", "property": "relaxed structure and ground state", "method": {"name": "r²SCAN+U (U = 2.5 eV on Fe)", "program": "dft", "in_general": "The crystal is relaxed with density functional theory in a plane-wave PAW code, using r²SCAN+U, with spin. That is r²SCAN, a meta-GGA functional, with Dudarev's U of 1.4 eV on Ti, 1 eV on V, 1 eV on Cr, 1.7 eV on Mn, 2.5 eV on Fe, 2.3 eV on Co, 2.4 eV on Ni, 2.7 eV on Mo and 3 eV on W. DFT starts from a learned potential's guess (PET-MAD or PET-OMat) where that lies near the starting structure, and from the starting structure too where the guess goes far. A few collinear magnetic orders are tried wherever a moment survives, and the relaxation keeps the starting symmetry unless such an order, or an order of the orbitals, lowers it. All this is at 0 K, for perfectly ordered crystals, without zero-point energy, spin–orbit coupling or long-range dispersion forces. Each U acts on the metal's d orbitals, made orthogonal to its neighbours' orbitals. Shinagawa et al. fitted the values to oxides' enthalpies and cathodes' voltages (2026, arXiv:2611.35542), and we refitted V's and Fe's to measured enthalpies, since theirs act on other orbitals and are too strong on these. With a U the d electrons can settle in several states. So where a magnetic ion's electrons have a choice of orbitals, or a magnet has little or no gap, the DFT code searches for the lowest state within the cell. Where its orbitals have less symmetry than the crystal, the atoms are free to follow. Bonding puts some charge into orbitals that are formally empty, most often under 0.4 of an electron for each orbital and spin, but up to about 0.75 in those that point at the anions around trivalent or tetravalent Mn or Ni. So a d shell's printed occupations add up to more than its ion's count, by about 0.3 for a divalent ion in an oxide, 1 for a trivalent one, 2 for a tetravalent one, and 2 to 4.5 where it is formally empty.", "caveats": ["The reference energies of O₂, F₂, Cl₂ and each metal with a U, and most values of U, were fitted to measured formation enthalpies, which may have included this crystal's.", "Iron's U was chosen here to suit measured enthalpies, one measured voltage and the measured band gap of Fe₂O₃."]}, "values": {"volume_Å3_per_atom": 13.59, "density_g_per_cm3": 3.39, "formation_energy_eV_per_atom": -1.797, "band_gap_eV": 3.57, "least_direct_gap_eV": 3.57, "magnetic_order": "antiferromagnetic", "net_spin_moment_μB_per_formula_unit": 0.0, "largest_atomic_spin_moment_μB": 3.7}, "structure": {"cell": {"a": 5.693, "b": 7.106, "c": 5.373}, "sites": [["Na", "4a", 0.0765, 0.1223, 0], ["Fe", "4a", 0.0691, 0.6268, 0.0135], ["O", "4a", 0.0452, 0.5897, 0.3575], ["O", "4a", 0.1129, 0.1611, 0.4316]], "relaxed_in": "r²SCAN+U (U = 2.5 eV on Fe)", "starting_structure": "a measured one from the Crystallography Open Database", "before_relaxation": {"space_group": "Pna2_1", "cell": {"a": 5.672, "b": 7.136, "c": 5.377}, "sites": [["Na", "4a", 0.084, 0.151, 0], ["Fe", "4a", 0.062, 0.63, 0.011], ["O", "4a", 0.043, 0.584, 0.35], ["O", "4a", 0.12, 0.153, 0.438]]}}, "measured": ["Measured at an unlisted temperature: a = 5.672 Å, b = 7.136 Å and c = 5.377 Å (Bertaut et al., Journal de physique, 1964; COD 1008191). The relaxed volume is 0.1% smaller. In the measured cell, the relaxed fractional coordinates put every atom within 0.21 Å of its measured place."], "notes_on_the_results": {"notes": ["Relaxed NaFeO₂: space group Pna2_1, 16 atoms in the primitive cell, 13.59 Å³ per atom, 3.39 g/cm³", "Neighbours: Na has 5 O (4 at 2.29 to 2.34 and 1 at 3.07 Å) [2 more O at 3.62 to 3.63 Å]. Fe has 4 O (2 at 1.87 and 2 at 1.88 Å) [FeO₄ tetrahedron]. O1 has 2 Fe at 1.87 Å (126° apart) and 2 Na at 2.29 and 2.30 Å. O2 has 2 Fe at 1.88 Å (125° apart) and 3 Na (1 at 2.31, 1 at 2.34 and 1 at 3.07 Å). The shortest Na–Fe distance is 3.27 Å, Na–Na 3.32 Å and Fe–Fe 3.33 Å.", "DFT ends in this structure both from the starting structure and from a learned potential's guess.", "Formation energy: −1.797 eV per atom, from bcc Na (space group Im-3m), Fe's fitted energy and O₂'s fitted energy.", "Magnetism: antiferromagnetic, with no net moment. Spins are opposed in all of the Fe–Fe pairs at 3.34 Å. The spins form alternating (010) layers, 1.8 Å apart. The moments within atomic spheres, whose radii are about 0.4 of each atom's shortest bond and so grow with it, are Fe ±3.70 μB.", "This is the lowest state found from 14 collinear starts. On the structure relaxed from parallel spins, rougher runs with fewer k-points give the states these energies in meV per Fe, by the share of Fe–Fe pairs that are opposed: this order (all at 3.33 Å, all at 3.36 Å and all at 6.12 Å), −265; all at 3.33 Å, half at 3.36 Å and half at 6.12 Å, −202; half at 3.33 Å, all at 3.36 Å and none at 6.12 Å, −200; half at 3.33 Å, all at 3.36 Å and all at 6.12 Å, −200; parallel, 0. With each relaxed and with the full k-points, this state lies 282 meV per Fe below parallel spins. The list leaves out further states, from −137 up.", "Occupations of the d shells' natural orbitals, out of 1 for each spin, with U = 2.5 eV on Fe: Fe, majority 0.99 × 5 and minority 0.23, 0.22 × 2, 0.14, 0.13.", "Band gap (r²SCAN+U): 3.57 eV, direct, at the zone-boundary point k = (0.5, 0.5, 0.5). Here k is in the reciprocal axes of the conventional cell."]}, "run_times": {"this_calculation": ["r²SCAN+U single point, 16 runs: from 7 s (16 atoms, 36 k-points, light settings) to 19 s (16 atoms, 48 k-points, spin-polarised) on 4 vCPUs (AMD EPYC), summing to 3.3 min.", "r²SCAN+U single point, 5 runs (spin-polarised): from 6 s (32 atoms, 18 k-points, light settings) to 25 s (16 atoms, 200 k-points) on 16 vCPUs, summing to 65 s.", "r²SCAN+U relaxation, 3 runs (16 atoms, spin-polarised): from 9 s to 19 s (both of those: 48 k-points, 5 steps) on 16 vCPUs (AMD EPYC), summing to 37 s.", "r²SCAN+U single point with band energies, 2 runs (16 atoms, 200 k-points, spin-polarised): 35 s (bands at 101 k-points) and 52 s (bands at 55 k-points) on 16 vCPUs.", "Together these used 64 vCPU-minutes."]}}